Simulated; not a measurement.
{"series": "Ions by the loss of H from AsHₙ, in the gas", "what_changes": "the number of H ligands, n", "about": "These values are gathered from the members' own records, and the series may have further members that aren't given here. A pair of members is compared in the methods that have both. The methods disagree on it if two put it in opposite orders, each by more than any stated margin, and it's otherwise too close to tell if one is within that margin. Signs are counted likewise. A percentage is null where the mean size is within the margin. Agreement between methods doesn't show that they're right.", "quantities": [{"quantity": "the threshold at 0 K of dissociative attachment, with the electron on what is lost, in eV", "methods_and_checks": ["A threshold is the least energy that an electron has to bring for the parts at rest, with no barrier or resonance calculated, and a negative one means that the step gives out energy. Single points in PySCF, in a triple-zeta basis with diffuse functions (quadruple zeta for CCSD(T)), on ωB97X-D3(BJ) structures, with a shared spin–orbit shift and, unless the value is vertical, zero-point energy. A member may never have been made. Each ion has the lowest form that any start reached. Other isomers weren't searched for, and may lie lower. Thresholds of attachment aren't checked against measurements."], "members": [{"member": "e⁻ + AsH → As + H⁻", "ωB97M-V": 2.01, "PBE0-D3(BJ)": 2.15, "r²SCAN-D4": 2.15, "B2GP-PLYP-D3(BJ)": 2.17, "CCSD(T)": 1.96}, {"member": "e⁻ + AsH2 → AsH + H⁻", "ωB97M-V": 2.17, "PBE0-D3(BJ)": 2.29, "r²SCAN-D4": 2.26, "B2GP-PLYP-D3(BJ)": 2.34, "CCSD(T)": 2.17}, {"member": "e⁻ + AsH3 → AsH2 + H⁻", "ωB97M-V": 2.33, "PBE0-D3(BJ)": 2.45, "r²SCAN-D4": 2.38, "B2GP-PLYP-D3(BJ)": 2.52, "CCSD(T)": 2.39}], "agreement": {"margin": 0.05, "all methods": {"on_each_member's_sign": {"agree": 3, "disagree": 0}, "on_each_pair's_order": {"agree": 3, "disagree": 0}}, "PBE0-D3(BJ) against ωB97M-V": {"on_each_member's_sign": {"agree": 3, "disagree": 0}, "on_each_pair's_order": {"agree": 3, "disagree": 0}, "mean_difference": 0.127, "mean_absolute_difference_as_percent_of_the_mean_size": 5.8, "mean_absolute_difference_in_changes_between_members_as_percent_of_their_mean_size": 6.2}, "r²SCAN-D4 against ωB97M-V": {"on_each_member's_sign": {"agree": 3, "disagree": 0}, "on_each_pair's_order": {"agree": 3, "disagree": 0}, "mean_difference": 0.0933, "mean_absolute_difference_as_percent_of_the_mean_size": 4.3, "mean_absolute_difference_in_changes_between_members_as_percent_of_their_mean_size": 28.1}, "B2GP-PLYP-D3(BJ) against ωB97M-V": {"on_each_member's_sign": {"agree": 3, "disagree": 0}, "on_each_pair's_order": {"agree": 3, "disagree": 0}, "mean_difference": 0.173, "mean_absolute_difference_as_percent_of_the_mean_size": 8.0, "mean_absolute_difference_in_changes_between_members_as_percent_of_their_mean_size": 9.4}, "CCSD(T) against ωB97M-V": {"on_each_member's_sign": {"agree": 3, "disagree": 0}, "on_each_pair's_order": {"agree": 3, "disagree": 0}, "mean_difference": 0.00333, "mean_absolute_difference_as_percent_of_the_mean_size": 1.7, "mean_absolute_difference_in_changes_between_members_as_percent_of_their_mean_size": 34.4}}}, {"quantity": "the threshold at 0 K of dissociative ionisation, in eV", "methods_and_checks": ["A threshold is the least energy that an electron has to bring for the parts at rest, with no barrier or resonance calculated, and a negative one means that the step gives out energy. Single points in PySCF, in a triple-zeta basis with diffuse functions (quadruple zeta for CCSD(T)), on ωB97X-D3(BJ) structures, with a shared spin–orbit shift and, unless the value is vertical, zero-point energy. A member may never have been made. Each ion has the lowest form that any start reached. Other isomers weren't searched for, and may lie lower. The check that follows covers only the members that are marked as within it. On 16 measured thresholds of dissociative ionisation (of halomethanes, three hydrides and three carbonyls), ωB97M-V is off by a mean of 0.25 eV (2.1%), which passes the limit of 3% that was set beforehand, as do its trends."], "members": [{"member": "e⁻ + AsH → As⁺ + H + 2 e⁻", "note": "One determinant may give only part of the spin–orbit lowering of the free As⁺, so thresholds that produce it may be too high.", "ωB97M-V": 12.39, "PBE0-D3(BJ)": 12.56, "r²SCAN-D4": 12.8, "B2GP-PLYP-D3(BJ)": 12.36, "CCSD(T)": 12.48}, {"member": "e⁻ + AsH2 → AsH⁺ + H + 2 e⁻", "ωB97M-V": 12.36, "PBE0-D3(BJ)": 12.51, "r²SCAN-D4": 12.73, "B2GP-PLYP-D3(BJ)": 12.34, "CCSD(T)": 12.45}, {"member": "e⁻ + AsH3 → AsH2⁺ + H + 2 e⁻", "note": "It's within the check.", "ωB97M-V": 12.41, "PBE0-D3(BJ)": 12.53, "r²SCAN-D4": 12.72, "B2GP-PLYP-D3(BJ)": 12.38, "CCSD(T)": 12.46}], "agreement": {"margin": 0.05, "all methods": {"on_each_member's_sign": {"agree": 3, "disagree": 0}, "on_each_pair's_order": {"agree": 0, "disagree": 0, "too_close_to_tell": 3}}, "PBE0-D3(BJ) against ωB97M-V": {"on_each_member's_sign": {"agree": 3, "disagree": 0}, "on_each_pair's_order": {"agree": 0, "disagree": 0, "too_close_to_tell": 3}, "mean_difference": 0.147, "mean_absolute_difference_as_percent_of_the_mean_size": 1.2, "mean_absolute_difference_in_changes_between_members_as_percent_of_their_mean_size": null}, "r²SCAN-D4 against ωB97M-V": {"on_each_member's_sign": {"agree": 3, "disagree": 0}, "on_each_pair's_order": {"agree": 0, "disagree": 0, "too_close_to_tell": 3}, "mean_difference": 0.363, "mean_absolute_difference_as_percent_of_the_mean_size": 2.9, "mean_absolute_difference_in_changes_between_members_as_percent_of_their_mean_size": null}, "B2GP-PLYP-D3(BJ) against ωB97M-V": {"on_each_member's_sign": {"agree": 3, "disagree": 0}, "on_each_pair's_order": {"agree": 0, "disagree": 0, "too_close_to_tell": 3}, "mean_difference": -0.0267, "mean_absolute_difference_as_percent_of_the_mean_size": 0.2, "mean_absolute_difference_in_changes_between_members_as_percent_of_their_mean_size": null}, "CCSD(T) against ωB97M-V": {"on_each_member's_sign": {"agree": 3, "disagree": 0}, "on_each_pair's_order": {"agree": 0, "disagree": 0, "too_close_to_tell": 3}, "mean_difference": 0.0767, "mean_absolute_difference_as_percent_of_the_mean_size": 0.6, "mean_absolute_difference_in_changes_between_members_as_percent_of_their_mean_size": null}}}, {"quantity": "the threshold at 0 K of dissociative attachment, with the electron on what remains, in eV", "methods_and_checks": ["A threshold is the least energy that an electron has to bring for the parts at rest, with no barrier or resonance calculated, and a negative one means that the step gives out energy. Single points in PySCF, in a triple-zeta basis with diffuse functions (quadruple zeta for CCSD(T)), on ωB97X-D3(BJ) structures, with a shared spin–orbit shift and, unless the value is vertical, zero-point energy. A member may never have been made. Each ion has the lowest form that any start reached. Other isomers weren't searched for, and may lie lower. Thresholds of attachment aren't checked against measurements."], "members": [{"member": "e⁻ + AsH → As⁻ + H", "ωB97M-V": 1.98, "PBE0-D3(BJ)": 1.95, "r²SCAN-D4": 1.98, "B2GP-PLYP-D3(BJ)": 1.97, "CCSD(T)": 1.97}, {"member": "e⁻ + AsH2 → AsH⁻ + H", "ωB97M-V": 1.89, "PBE0-D3(BJ)": 1.85, "r²SCAN-D4": 1.88, "B2GP-PLYP-D3(BJ)": 1.88, "CCSD(T)": 1.87}, {"member": "e⁻ + AsH3 → AsH2⁻ + H", "ωB97M-V": 1.91, "PBE0-D3(BJ)": 1.87, "r²SCAN-D4": 1.89, "B2GP-PLYP-D3(BJ)": 1.9, "CCSD(T)": 1.89}], "agreement": {"margin": 0.05, "all methods": {"on_each_member's_sign": {"agree": 3, "disagree": 0}, "on_each_pair's_order": {"agree": 2, "disagree": 0, "too_close_to_tell": 1}}, "PBE0-D3(BJ) against ωB97M-V": {"on_each_member's_sign": {"agree": 3, "disagree": 0}, "on_each_pair's_order": {"agree": 2, "disagree": 0, "too_close_to_tell": 1}, "mean_difference": -0.0367, "mean_absolute_difference_as_percent_of_the_mean_size": 1.9, "mean_absolute_difference_in_changes_between_members_as_percent_of_their_mean_size": 11.1}, "r²SCAN-D4 against ωB97M-V": {"on_each_member's_sign": {"agree": 3, "disagree": 0}, "on_each_pair's_order": {"agree": 2, "disagree": 0, "too_close_to_tell": 1}, "mean_difference": -0.01, "mean_absolute_difference_as_percent_of_the_mean_size": 0.5, "mean_absolute_difference_in_changes_between_members_as_percent_of_their_mean_size": 22.2}, "B2GP-PLYP-D3(BJ) against ωB97M-V": {"on_each_member's_sign": {"agree": 3, "disagree": 0}, "on_each_pair's_order": {"agree": 2, "disagree": 0, "too_close_to_tell": 1}, "mean_difference": -0.01, "mean_absolute_difference_as_percent_of_the_mean_size": 0.5, "mean_absolute_difference_in_changes_between_members_as_percent_of_their_mean_size": 0.0}, "CCSD(T) against ωB97M-V": {"on_each_member's_sign": {"agree": 3, "disagree": 0}, "on_each_pair's_order": {"agree": 2, "disagree": 0, "too_close_to_tell": 1}, "mean_difference": -0.0167, "mean_absolute_difference_as_percent_of_the_mean_size": 0.9, "mean_absolute_difference_in_changes_between_members_as_percent_of_their_mean_size": 11.1}}}]}